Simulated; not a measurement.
{"formula": "CsRhH4", "space_group": "C2/c", "property": "orbital make-up of the electronic states", "method": {"name": "r²SCAN, with Löwdin's projections of the states", "program": "our DFT code", "known_error": "In our tests on 61 crystals, our DFT code and VASP agreed within 0.05 eV on a centre and 1 point on a share nine times in ten, but another choice of orbitals often changes a share by 10 to 60% of itself, and typically moves a centre by 0.1 eV, or by 0.3 for an early metal's d and 0.7 for a metal's p."}, "notes": ["Our DFT code projects the states on free atoms' orbitals, made orthogonal by Löwdin's method, and our own script averages over energy, so counts and shares are approximate.", "A shell's centre is the mean energy of the middle 80% of its filled states, over all its element's atoms, and its marks are the means around their 10% and 90% points. Its count includes its share of the bonds, so a formally empty shell has one too.", "Energies are from the valence-band top, and states are counted down to −12 eV, or −17 for Cs 5p. A shell may have gaps between its marks, so its centre is a mean and needn't be a level. Weight in a distant band can pull a mark far out, and the centre too.", "The shares of the highest filled and the lowest empty state are means over any states that are degenerate with them. Those within 0.3 eV can differ, since a flatter band nearby can outweigh that state.", "The rest of the states lies in shells that aren't named, such as most elements' outer s, or in no orbital, as between the atoms. Most metals' empty p shells aren't projected on, so their neighbours' counts and shares take in part of that weight.", "The empty d shell of Cs isn't projected on, so the other atoms' shares take in part of that weight.", "These states are calculated without spin–orbit coupling, which would split Cs 5p.", "The remaining notes are on the crystal's structure and ground state.", "The gap in r²SCAN is typically 20 to 30% too narrow, by our tests."], "structure": {"cell": {"a": 6.398, "b": 12.869, "c": 4.91, "beta": 94.78}, "sites": [["Cs", "4e", 0, 0.1445, 0.25], ["Rh", "4e", 0, 0.4534, 0.25], ["H", "8f", 0.1117, 0.3631, 0.4163], ["H", "8f", 0.1549, 0.4518, 0.9861]], "relaxed_in": "r²SCAN", "starting_structure": "a calculated one from the Alexandria database"}, "values": {"filled_shells": {"Cs 5p": {"electrons_per_atom": 6.0, "centre_eV": -8.9, "lower_mark_eV": -9.2, "upper_mark_eV": -8.4}, "Rh 4d": {"electrons_per_atom": 8.3, "centre_eV": -2.16, "lower_mark_eV": -5.1, "upper_mark_eV": -0.4}, "H 1s": {"electrons_per_atom": 1.2, "centre_eV": -3.7, "lower_mark_eV": -6.3, "upper_mark_eV": -2.0}}, "shares_within_0.3_eV_of_the_valence_band_top_percent": {"Rh 4d": 86, "H 1s": 12, "the rest": 2}, "shares_within_0.3_eV_of_the_conduction_band_bottom_percent": {"Rh 4d": 47, "H 1s": 29, "the rest": 24}, "shares_of_the_highest_filled_state_percent": {"Rh 4d": 80, "H 1s": 18, "the rest": 2}, "shares_of_the_lowest_empty_state_percent": {"Rh 4d": 49, "H 1s": 24, "the rest": 27}}, "ground_state": {"method": "r²SCAN", "program": "our DFT code", "energy_above_hull_meV_per_atom": 47, "magnetic_order": "none"}, "notes_on_the_results": {"notes": ["The highest energy at which Cs 5p holds most of the states is −8.62 eV, and the next band begins 1.80 eV above that."]}, "run_times": {"this_property": ["Our DFT code, r²SCAN single point with density of states (12 atoms, 5×5×5 k-mesh, 1,200-point k-mesh for the density of states): 29 s on 16 vCPUs (Intel Xeon)."]}}